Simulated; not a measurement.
{"formula": "TiNb3V8", "space_group": "P3m1", "property": "electric field gradients and quadrupole couplings", "method": {"name": "r²SCAN", "program": "dft", "known_error": "In our tests on 74 crystals, 83 quadrupole couplings of various elements lay typically 10% from the measured ones, and within 25% four times in five, though small ones can be far off."}, "notes": ["The gradients are for atoms at rest. Vzz is the tensor's principal value of largest size. A coupling is the size of eQVzz/h, for the isotope's tabulated quadrupole moment Q (Stone, IAEA, INDC(NDS)-0833, 2021). A site's number counts its element's sites in the structure's order."], "values": {"sites": {"Ti": {"Vzz_1e21_V_per_m2": 0.8, "asymmetry": 0.0, "isotope": "49Ti", "quadrupole_coupling_size_MHz": 4.79, "highest_NQR_line_MHz": 1.03}, "Nb1": {"Vzz_1e21_V_per_m2": 1.96, "asymmetry": 0.0, "Vzz_axis": "along c (towards a neighbouring Ti)", "isotope": "93Nb", "quadrupole_coupling_size_MHz": 15.1, "highest_NQR_line_MHz": 2.52}, "Nb2": {"Vzz_1e21_V_per_m2": 0.87, "asymmetry": 0.0, "Vzz_axis": "along c (towards a neighbouring Nb)", "isotope": "93Nb", "quadrupole_coupling_size_MHz": 6.72, "highest_NQR_line_MHz": 1.12}, "Nb3": {"Vzz_1e21_V_per_m2": 1.69, "asymmetry": 0.0, "Vzz_axis": "along c (towards a neighbouring Nb)", "isotope": "93Nb", "quadrupole_coupling_size_MHz": 13.1, "highest_NQR_line_MHz": 2.18}, "V1": {"Vzz_1e21_V_per_m2": 4.63, "asymmetry": 0.0, "isotope": "51V", "quadrupole_coupling_size_MHz": 5.83, "highest_NQR_line_MHz": 1.25}, "V2": {"Vzz_1e21_V_per_m2": 5.29, "asymmetry": 0.0, "isotope": "51V", "quadrupole_coupling_size_MHz": 6.65, "highest_NQR_line_MHz": 1.43}, "V3": {"Vzz_1e21_V_per_m2": -2.29, "asymmetry": 0.5, "isotope": "51V", "quadrupole_coupling_size_MHz": 2.88, "highest_NQR_line_MHz": 0.602}, "V4": {"Vzz_1e21_V_per_m2": -1.81, "asymmetry": 0.78, "isotope": "51V", "quadrupole_coupling_size_MHz": 2.28, "highest_NQR_line_MHz": 0.457}}}, "structure": {"cell": {"a": 5.069, "c": 8.062}, "sites": [["Ti", "1a", 0, 0, 0], ["Nb", "1a", 0, 0, 0.374], ["Nb", "1b", "1/3", "2/3", 0.499], ["Nb", "1b", "1/3", "2/3", 0.8763], ["V", "1c", "2/3", "1/3", 0.4366], ["V", "1c", "2/3", "1/3", 0.9376], ["V", "3d", 0.4969, 0.5031, 0.1861], ["V", "3d", 0.8365, 0.1635, 0.6881]], "relaxed_in": "r²SCAN", "starting_structure": "a calculated one from the Open Quantum Materials Database"}, "ground_state": {"method": "r²SCAN", "program": "dft", "energy_above_hull_meV_per_atom": 21, "magnetic_order": "none"}, "notes_on_the_results": {"notes": ["By Löwdin's projections, Nb1's d orbitals hold 4.39 electrons, and dxy + dx²−y² − (dxz + dyz)/2 − dz² is −0.03, with z along the axis of Vzz; Nb2's d orbitals hold 4.39 electrons, and dxy + dx²−y² − (dxz + dyz)/2 − dz² is +0.03, with z along the axis of Vzz; Nb3's d orbitals hold 4.44 electrons, and dxy + dx²−y² − (dxz + dyz)/2 − dz² is +0.04, with z along the axis of Vzz. These counts move charge from anions to cations, so they compare only between sites with like neighbours, and to about 0.03 electron. A positive imbalance makes Vzz more positive, but uneven p orbitals, which aren't counted, often outweigh it.", "At Ti, V1, V2, V3 and V4, a coarser mesh of k-points may change the gradient by up to a quarter, or by 0.04 × 10²¹ V/m² where it is small."]}, "run_times": {"this_property": ["r²SCAN single point with electric field gradients (12 atoms, 1,352 k-points): 25 s on 16 vCPUs (AMD EPYC).", "r²SCAN single point with electric field gradients (12 atoms, 600 k-points): 28 s on 4 vCPUs (AMD EPYC).", "r²SCAN single point (12 atoms, 600 k-points): 51 s on 4 vCPUs (AMD EPYC).", "Together these used 12 vCPU-minutes."]}}